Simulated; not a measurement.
{"formula": "BiVO4", "space_group": "C2/c", "property": "refractive index and optical absorption", "method": {"name": "r²SCAN with spin–orbit coupling, by independent particles, with the shift that would give HSE06's gap without the coupling, and without excitons, local fields or phonons", "program": "dft", "known_error": "In our tests it missed 15 measured gaps of compounds of Tl, Pb or Bi by 0.4 eV on average, mostly too low, and eight refractive indices were 4% too high."}, "notes": ["Each transition is smeared by 0.1 eV, which limits how well an onset is placed.", "The onsets share the error of HSE06's gap. In our tests on 35 oxides of early transition metals to which it gave over 4 eV, HSE06's gap was always wider than the measured one, mostly an edge of absorption, by 1.0 eV on average.", "The remaining notes are on the crystal's structure and ground state.", "A crystal with this formula and space group has been made, but this one began from another, predicted structure, and needn't have the same arrangement of atoms.", "With spin–orbit coupling a gap in r²SCAN is usually too narrow, so it needn't be nearer the real one than the gap without."], "values": {"refractive_index_at_long_wavelengths": 2.18, "electronic_permittivity": 4.74, "refractive_index_at_589_nm": 2.26, "refractive_index_at_589_nm_by_polarisation": {"at 20° from a": 2.13, "along b": 2.31, "at 38° from c": 2.33}, "birefringence_at_long_wavelengths": 0.185, "birefringence_at_589_nm": 0.2, "abbe_number": 21, "onset_of_direct_absorption_at_1_per_μm_eV": 4.22, "onset_above_band_gap_eV": 0.04, "onset_of_direct_absorption_at_10_per_μm_eV": 4.44, "direct_absorption_at_589_nm_per_μm": 0, "efficiency_of_an_ideal_solar_cell_0.5_μm_thick_by_direct_absorption_percent": 0.0}, "measured": ["Measured: refractive index 2.51 (at 671 nm, greatest principal value).", "Measured: refractive index 2.41 (at 671 nm, least principal value).", "Measured: refractive index 2.5 (at 671 nm, middle principal value)."], "structure": {"cell": {"a": 5.708, "b": 11.571, "c": 5.821, "beta": 108.6}, "sites": [["Bi", "4e", 0, 0.1027, 0.25], ["V", "4e", 0, 0.3871, 0.25], ["O", "8f", 0.0102, 0.3018, 0.4808], ["O", "8f", 0.2235, 0.0297, 0.6402]], "relaxed_in": "r²SCAN", "starting_structure": "a calculated one from the Materials Project"}, "ground_state": {"method": "r²SCAN", "program": "dft", "energy_above_hull_meV_per_atom": 76, "magnetic_order": "none"}, "notes_on_the_results": {"notes": ["Every transition is moved up by 0.94 eV, which without the coupling would make the least direct gap 4.52 eV, as in HSE06. The coupling narrows r²SCAN's least direct gap by 0.31 eV, to 3.28 eV, which the shift makes 4.22 eV. It narrows r²SCAN's band gap by 0.34 eV, and the same change turns the 4.52 eV in HSE06 into 4.18 eV.", "Some polarisation reaches 1 per μm at 4.22 eV, and at 4.32 eV all of them do, a spread of 0.10 eV. The first polarisation lies nearly perpendicular to the bc plane and the last at 8° from c, 89° apart.", "Up to 11 eV, the mean ε₂, smoothed by 0.1 eV, has peaks of 6.4 at 5.7 eV and 7.4 at 8.1 eV.", "Without the coupling, by the same functional and shift, absorption would reach 1 per μm at 4.52 eV, which is at its band gap of 4.52 eV; the spread between polarisations would be 0.25 eV; the index at 589 nm would be 2.22; the Abbe number would be 23.0; a film's efficiency would be 0.0%.", "HSE06's own gap with the coupling is 4.03 eV, where this spectrum takes 4.18.", "The remaining notes are on the crystal's structure and ground state.", "The crystal lies 76 meV per atom above another structure of this formula, one from the Materials Project in space group I4_1/a.", "Without spin–orbit coupling, a wide gap in r²SCAN of an oxide of Bi is typically within about 10% of the measured edge of absorption."]}, "run_times": {"this_property": ["r²SCAN single point (12 atoms, 48 k-points): 7 s on 4 vCPUs (AMD EPYC).", "HSE06 single point with band energies (12 atoms, 36 k-points, bands at 6 k-points): 15 s on 16 vCPUs (AMD EPYC).", "r²SCAN+SOC single point with band energies (12 atoms, 48 k-points, with a search for the band edges over many further k-points): 13 s on 16 vCPUs (AMD EPYC).", "r²SCAN+SOC single point with independent-particle optics (12 atoms, 96 k-points, 2,592-point k-mesh for the optics, 202 bands): 7.0 min on 16 vCPUs (AMD EPYC).", "r²SCAN single point with independent-particle optics (12 atoms, 96 k-points, 2,592-point k-mesh for the optics, 101 bands): 73 s on 16 vCPUs (AMD EPYC).", "r²SCAN single point with independent-particle optics (12 atoms, 5×5×5 k-mesh, 101 bands, k·p interpolation between the k-points): 52 s on 4 vCPUs (AMD EPYC).", "Together these used 2.4 vCPU-hours."]}}